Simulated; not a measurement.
{"formula": "AgVO3", "space_group": "P2_1/m", "property": "electric field gradients and quadrupole couplings", "method": {"name": "r²SCAN", "program": "dft", "known_error": "In our tests on 74 crystals, 83 quadrupole couplings of various elements lay typically 10% from the measured ones, and within 25% four times in five, though small ones can be far off."}, "notes": ["The gradients are for atoms at rest. Vzz is the tensor's principal value of largest size. A coupling is the size of eQVzz/h, for the isotope's tabulated quadrupole moment Q (Stone, IAEA, INDC(NDS)-0833, 2021). A site's number counts its element's sites in the structure's order.", "The remaining notes are on the crystal's structure and ground state.", "r²SCAN puts Cu's and Ag's filled d levels too high, so such a compound's gap is typically 0.8 to 1.5 eV too narrow, and can close."], "caution": "Some of these results are doubtful; see the notes after them.", "structure": {"cell": {"a": 5.648, "b": 3.612, "c": 7.625, "beta": 107.59}, "sites": [["Ag", "2e", 0.1247, 0.25, 0.3479], ["V", "2e", 0.4479, 0.25, 0.8265], ["O", "2e", 0.1611, 0.25, 0.6776], ["O", "2e", 0.5315, 0.25, 0.0999], ["O", "2e", 0.6558, 0.25, 0.7124]], "relaxed_in": "r²SCAN", "starting_structure": "a calculated one from the Open Quantum Materials Database"}, "values": {"sites": {"Ag": {"Vzz_1e21_V_per_m2": 5.58, "asymmetry": 0.52}, "V": {"Vzz_1e21_V_per_m2": -1.52, "asymmetry": 0.4, "Vzz_axis": "at 37° to its shortest bond (to O)", "isotope": "51V", "quadrupole_coupling_size_MHz": 1.91, "highest_NQR_line_MHz": 0.402}, "O1": {"Vzz_1e21_V_per_m2": -3.23, "asymmetry": 0.75, "isotope": "17O", "quadrupole_coupling_size_MHz": 2.0, "highest_NQR_line_MHz": 0.551}, "O2": {"Vzz_1e21_V_per_m2": -4.18, "asymmetry": 0.87, "isotope": "17O", "quadrupole_coupling_size_MHz": 2.59, "highest_NQR_line_MHz": 0.7}, "O3": {"Vzz_1e21_V_per_m2": -4.85, "asymmetry": 0.61, "isotope": "17O", "quadrupole_coupling_size_MHz": 3.0, "highest_NQR_line_MHz": 0.847}}}, "ground_state": {"method": "r²SCAN", "program": "dft", "energy_above_hull_meV_per_atom": 7, "magnetic_order": "none"}, "notes_on_the_results": {"notes": ["By Löwdin's projections, V's d orbitals hold 3.25 electrons, and dxy + dx²−y² − (dxz + dyz)/2 − dz² is −0.22, with z along the axis of Vzz. These counts move charge from anions to cations, so they compare only between sites with like neighbours, and to about 0.03 electron. A positive imbalance makes Vzz more positive, but uneven p orbitals, which aren't counted, often outweigh it.", "Where the asymmetry is near 1, Vzz's sign and axis say little.", "The remaining notes are on the crystal's structure and ground state.", "The crystal lies 7 meV per atom above another structure of this formula, one from the Materials Project in space group Cm."]}, "run_times": {"this_property": ["r²SCAN single point with electric field gradients (10 atoms, 240 k-points): 15 s on 4 vCPUs (AMD EPYC).", "r²SCAN single point (10 atoms, 240 k-points): 22 s on 4 vCPUs (AMD EPYC).", "Together these used 2.5 vCPU-minutes."]}}